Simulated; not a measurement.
{"formula": "MnSeO3", "space_group": "P2_1/c", "property": "a calculation that gave no result", "of": {"calculation": "magnetocrystalline anisotropy", "settings": {"functional": "r2SCAN", "self-consistent": false}}, "method": {"name": "magnetocrystalline anisotropy, for the crystal as relaxed in r²SCAN+U (U = 1.7 eV on Mn)", "program": "dft"}, "notes": ["The remaining notes are on the crystal's structure and ground state.", "A real form can lie above another if it is made at high pressure or temperature. DFT can also misrank two forms, as r²SCAN puts rutile above anatase, and hcp Co above bcc.", "In our tests on oxides, the gap in r²SCAN with a U missed measured ones by 0.5 eV on average, and was about as often too wide as too narrow.", "r²SCAN+U can choose the wrong magnetic order, or give one to a crystal that really has none."], "caution": "The crystal's structure or ground state is in some doubt; see the notes after the results.", "structure": {"cell": {"a": 5.269, "b": 8.353, "c": 13.798, "beta": 98.89}, "sites": [["Mn", "4e", 0.0298, 0.2343, 0.2508], ["Mn", "4e", 0.4193, 0.0767, 0.6021], ["Se", "4e", 0.1331, 0.7177, 0.5034], ["Se", "4e", 0.4854, 0.5376, 0.3144], ["O", "4e", 0.0136, 0.2403, 0.8986], ["O", "4e", 0.1157, 0.2474, 0.091], ["O", "4e", 0.2291, 0.0446, 0.7406], ["O", "4e", 0.3087, 0.6082, 0.0016], ["O", "4e", 0.3302, 0.0633, 0.2756], ["O", "4e", 0.3567, 0.7244, 0.322]], "relaxed_in": "r²SCAN+U (U = 1.7 eV on Mn)", "starting_structure": "a measured one from the Crystallography Open Database"}, "ground_state": {"method": "r²SCAN+U", "program": "dft", "energy_above_hull_meV_per_atom": 6, "magnetic_order": "antiferromagnetic"}, "notes_on_the_results": {"notes": ["The anisotropy is not settled, since the spins' response to spin–orbit coupling comes out unstable. An unstable response may be the method's fault, or the calculated collinear order may be no minimum.", "The remaining notes are on the crystal's structure and ground state.", "The crystal lies 6 meV per atom above another structure of this formula, a measured one (COD 7008301) in space group P2_1/c too but with its atoms arranged differently."]}, "run_times": {"this_calculation": ["r²SCAN single point with force-theorem magnetic anisotropy, stopped by an error, 3 runs (40 atoms, 20 k-points, spin-polarised): 2.2 to 6.0 min each on 16 vCPUs (AMD EPYC), summing to 12 min."]}}